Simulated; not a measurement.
{"formula": "Sr2HgNpO6", "space_group": "C2/m", "property": "effective masses", "method": {"name": "r²SCAN without spin–orbit coupling or phonons, as the bare bands' conductivity masses, averaged over each edge's carriers at 300 K", "program": "The DFT code and BoltzTraP2 26.3.1"}, "notes": ["A carrier's mass is the harmonic mean over directions.", "The distance to the next band is the least at one k-point, among the states within 0.1 eV of the edge.", "The masses are averaged over magnetic domains.", "The moments are held in their order, which a real crystal may have lost at 300 K. Another order, even of nearly the same energy, can halve or double a heavy mass.", "Values are capped at 50 mₑ. A heavier mass is only rough, and the interpolation's noise can make it far too light.", "In reality an actinide's 5f bands are much changed by spin–orbit coupling and by correlation, which are left out, so the figures for any edge that is made of them are only a rough guide.", "The remaining notes are on the crystal's structure and ground state.", "A partly filled 5f shell has several states in r²SCAN, and a calculation can end in one that is up to 0.1 eV per atom above the lowest, with another gap and another ranking of the magnetic orders.", "The ground state's moments on neptunium are the spins alone, without the orbital moments that spin–orbit coupling brings. The real moments on neptunium, and their order, may be quite different, or they may vanish.", "r²SCAN puts the filled 5f levels of neptunium too high and the empty ones too low, so the real gap may be much wider than r²SCAN's, as it was by 1.5 to 2 eV in our tests of three dioxides.", "With spin–orbit coupling a gap in r²SCAN is usually too narrow, so it needn't be nearer the real one than the gap without.", "r²SCAN can choose the wrong magnetic order, or give one to a crystal that really has none."], "caution": "Some of these results are doubtful; see the notes after them.", "structure": {"cell": {"a": 10.585, "b": 5.91, "c": 5.987, "beta": 124.13}, "sites": [["Sr", "4i", 0.2507, 0, 0.7255], ["Hg", "2a", 0, 0, 0], ["Np", "2d", 0, 0.5, 0.5], ["O", "4i", 0.2851, 0, 0.1711], ["O", "8j", 0.067, 0.2571, 0.3322]], "relaxed_in": "r²SCAN", "starting_structure": "a calculated one from the Alexandria database"}, "values": {"electron_mass_mₑ": 1.8, "electron_masses_by_direction_mₑ": {"along b": 1.3, "at 2° from c": 1.3, "at 2° from the normal to the bc plane": 6.0}, "electron_density_of_states_mass_mₑ": 3.1, "effective_density_of_conduction_states_at_300_K_per_cm3": 1.3e+20, "distance_to_the_next_conduction_band_of_its_spin_eV": 0.29, "hole_mass_mₑ": 3.1, "hole_masses_by_direction_mₑ": {"along b": 1.8, "along c": 2.4, "normal to the bc plane": "over 50"}, "hole_density_of_states_mass_mₑ": 5.2, "effective_density_of_valence_states_at_300_K_per_cm3": 3e+20, "distance_to_the_next_valence_band_of_its_spin_eV": 0.07}, "ground_state": {"method": "r²SCAN", "program": "dft", "energy_above_hull_meV_per_atom": 62, "magnetic_order": "antiferromagnetic"}, "notes_on_the_results": {"notes": ["Holes: 1.84 mₑ along b, 2.42 along c and 290 normal to the bc plane, with a harmonic mean of 3.12. Their density-of-states mass, with all bands and valleys, is 5.21 mₑ. At the edge's own wavevector, the next band of its spin lies 0.13 eV lower. Among the states within 0.1 eV of the edge, that vertical distance falls to about 0.07 eV.", "The magnetic cell is twice as large as the crystal's primitive cell. That folds the bands, so the next band can be the same one, brought from another wavevector."], "on_the_method": {"known_error": "We have no test on magnets or on bands as narrow as its holes', whose masses depend strongly on the functional, and whose real carriers often hop as small polarons."}}, "run_times": {"this_property": ["r²SCAN single point with band energies, 5 runs (20 atoms, 150 k-points, spin-polarised): from 2.2 min (bands at 91 k-points) to 3.1 min (bands at 320 k-points) on 16 vCPUs (Intel Xeon), summing to 13 min.", "BoltzTraP2, band interpolation and Boltzmann transport (20 atoms, 8 bands, 600 irreducible k-points): 6 s on 4 vCPUs (AMD EPYC).", "Together these used 3.5 vCPU-hours."]}}